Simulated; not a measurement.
{"formula": "CsCuMn2I8", "space_group": "P-3", "property": "Bader charges", "method": {"name": "r²SCAN+U+rVV10 (U = 1.7 eV on Mn), with Bader's analysis of the density", "program": "our DFT code", "known_error": "In our tests on over 100 crystals, our DFT code's and VASP's mean charges of an element differed by 0.01 e in the median, and by about 0.3 e at most, in perchlorates, where our DFT code's match a calculation with all the electrons."}, "notes": ["Sites are numbered by element in the order of the structure's list, and are given only where an element's atoms differ by 0.05 e or more.", "A Bader charge is not an oxidation state: in a salt it's usually smaller, and in an alloy it also counts how the atoms share the space.", "Our own script averages the atoms' charges, and gives any maximum of the density on a bond between two like atoms of a non-metal or metalloid to those atoms.", "Electrons between the atoms, as in an electride, count as an atom's unless the density has a maximum there.", "The values leave out spin–orbit coupling.", "The remaining notes are on the crystal's structure and ground state.", "r²SCAN binds monovalent Cu in halides too weakly against divalent Cu and the metal, by 0.3 to 0.5 eV for each Cu atom in our tests against measurement. So it makes the real CuCl, CuBr and CuI unstable, and halides with less Cu too stable.", "r²SCAN+U+rVV10 can choose the wrong magnetic order, or give one to a crystal that really has none."], "caution": "The crystal's structure or ground state is in some doubt; see the notes after the results.", "values": {"mean_charges_e": {"Cs": 0.83, "Cu": 0.62, "Mn": 1.15, "I": -0.47}, "charges_of_unlike_sites_e": {"I1": -0.56, "I2": -0.44}, "mean_basin_volumes_Å3": {"Cs": 39.6, "Cu": 12.9, "Mn": 16.1, "I": 44.8}}, "structure": {"cell": {"a": 7.172, "c": 9.952}, "sites": [["Cs", "1a", 0, 0, 0], ["Cu", "1b", 0, 0, 0.5], ["Mn", "2d", "1/3", "2/3", 0.2666], ["I", "2d", "1/3", "2/3", -0.0009], ["I", "6g", -0.0266, 0.298, 0.3372]], "relaxed_in": "r²SCAN+U+rVV10 (U = 1.7 eV on Mn)", "starting_structure": "a calculated one from the Alexandria database"}, "ground_state": {"method": "r²SCAN+U+rVV10", "program": "our DFT code", "energy_above_hull_meV_per_atom": 96, "magnetic_order": "ferrimagnetic"}, "notes_on_the_results": {"notes": ["The remaining notes are on the crystal's structure and ground state.", "The Mn ions lie on a symmetry axis and, by a rough count from the net moment, may have their d level partly filled. Uniform strains that split it led to no clearly lower state, but no run started from a Jahn–Teller distortion that alternates from ion to ion. So r²SCAN+U+rVV10 could have missed a gap that needs such a distortion, or an order of the orbitals or charges.", "The crystal comes out as a metal with its U, which suits insulators: a U favours moments, and an order of charges or orbitals that would open a gap can be missed."]}, "run_times": {"this_property": ["Our DFT code, r²SCAN+U+rVV10 single point with Bader charges (12 atoms, 192 k-points, spin-polarised): 72 s on 16 vCPUs (Intel Xeon)."]}}